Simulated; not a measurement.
{"formula": "Fe2P", "space_group": "P-62m", "property": "a first look at the mean thermal expansion and, from orthorhombic up, each axis's", "method": {"name": "quasi-harmonic phonons in a learned potential, starting from the crystal as relaxed in r²SCAN", "program": "the learned potential PET-OMat", "settings": {"potential": "PET-OMat"}, "run_in": "PET-OMat", "by_quantity": ["Grüneisen parameter: PET-OMat, quasi-harmonic to first order, on a structure that the potential relaxed and DFT didn't, at 300 K", "heat capacity: PET-OMat, quasi-harmonic to first order, at constant pressure, on a structure that the potential relaxed and DFT didn't, at 300 K", "linear thermal expansion: PET-OMat, quasi-harmonic to first order, on a structure that the potential relaxed and DFT didn't, at 300 K; a mean over directions"], "in_general": "The potential, not DFT, relaxes the crystal, whose phonons are calculated with it pulled and pushed. Grüneisen's relation gives the expansion, at the volume of 0 K. A potential's phonons can change erratically with strain. Which axis expands most is often wrong. The potential gives the forces and stresses. Our own scripts relax the crystal and take its compliance and force constants by finite differences, phonopy interpolates those, and the scripts sum over the modes.", "caveats": ["This first-order formula was chosen here over the full quasi-harmonic one because it matched measured expansions better, and this crystal may have been among those compared."]}, "caution": "Some of these results are doubtful; see the notes after them.", "values": {"mean_linear_thermal_expansion_at_300_K_by_a_learned_potential_in_10⁻⁶/K": 10.1, "mean_linear_thermal_expansion_from_300_to_1000_K_by_a_learned_potential_in_10⁻⁶/K": null, "mean_Grüneisen_parameter_at_300_K_by_a_learned_potential": 1.88, "thermal_pressure_coefficient_at_300_K_by_a_learned_potential_in_MPa/K": 6.17, "Reuss_bulk_modulus_at_300_K_by_a_learned_potential_in_GPa": null, "heat_capacity_at_constant_pressure_at_300_K_by_a_learned_potential_in_J/(K·mol_of_atoms)": 22.1, "thermal_expansion_along_a_at_300_K_by_a_learned_potential_in_10⁻⁶/K": 21.8, "thermal_expansion_along_b_at_300_K_by_a_learned_potential_in_10⁻⁶/K": 21.8, "thermal_expansion_along_c_at_300_K_by_a_learned_potential_in_10⁻⁶/K": -13.1}, "structure": {"cell": {"a": 5.783, "c": 3.403}, "sites": [["Fe", "3f", 0.413, 0, 0], ["Fe", "3g", 0.7429, 0, 0.5], ["P", "1a", 0, 0, 0], ["P", "2d", "1/3", "2/3", 0.5]], "relaxed_in": "r²SCAN", "starting_structure": "a measured one from the Crystallography Open Database"}, "notes_on_the_results": {"notes": ["Thermal expansion, quasi-harmonic to first order, in the learned potential PET-OMat, which learned PBE. The potential itself relaxed the crystal, to 10.95 Å³ per atom, and every value here is for that structure, which DFT didn't relax. The phonons are on a dense mesh, with the crystal pulled and pushed a little. The axes are those of its cell in P-62m, with a = 5.74 and c = 3.46 Å. The values along them are very unsure: the length of our pulls alone can part two equivalent directions by 10 × 10⁻⁶/K, as it did when hcp Zr was treated as orthorhombic. It leaves out electrons, spins, defects, melting and other changes of phase, and any anharmonicity beyond the modes' shift with strain. PET-OMat takes no spins as input, and learned mostly from parallel ones.", "At 300 K the mean linear coefficient is 10.1 × 10⁻⁶/K: 21.8 across c and −13.1 along c. The mean coefficient is 4.7 at 100 K, 8.7 at 200 K, 10.8 at 400 K, 11.1 at 500 K and 11.4 at 700 K. By 1000 K its length along an axis has changed by over 1.7%, beyond which this first-order theory isn't trusted. At face value, and if the crystal stays solid, it gives an average of 11.2 from 300 to 1000 K, which isn't counted as a result. The modes and the stiffness are kept as at 0 K, so a real crystal's coefficient usually rises further when hot.", "At 300 K the coefficient is the mean Grüneisen parameter, 1.88, times the heat capacity, 3.28 J/(K cm³), over three times the bulk modulus, 202.9 GPa by Reuss's bound, all at the volume that zero-point motion gives at 0 K. The first two multiply to the thermal pressure coefficient, by which the pressure rises at fixed volume: 6.17 MPa/K.", "The lowest third of the modes, at 149 cm⁻¹ on average and with 87% of their kinetic energy on Fe, have a Grüneisen parameter of 1.65, and add 3.2 × 10⁻⁶/K to the mean coefficient. For the middle third (229 cm⁻¹, 71% on Fe) those are 2.01 and 3.7, and for the highest (384 cm⁻¹, 58% on P) 2.03 and 3.2.", "If the cell were held, the thermal pressure would grow by 7.71 across c and 2.39 along c, in MPa/K. The compliances that turn that into strain, at the volume of 0 K, are S₁₁ + S₁₂ = 3.30, S₁₃ = −1.55 and S₃₃ = 4.53 per TPa.", "Zero-point motion changes the static crystal's volume by +0.64%, and warming to 300 K by a further +0.55%. The bulk modulus, 220.2 GPa in the static crystal, changes far more steeply with that than a crystal's usually does. So the 188.7 GPa that it comes to when warm isn't counted as a result, and the coefficients, which are divided by it, are less sure. The heat capacity at 300 K is 21.8 J/(K·mol of atoms) at constant volume, and 22.1 at constant pressure."], "on_the_method": {"caveats": ["The phonons are on a dense mesh, with the crystal pulled and pushed a little. The axes are those of its cell in P-62m, with a = 5.74 and c = 3.46 Å. The values along them are very unsure: the length of our pulls alone can part two equivalent directions by 10 × 10⁻⁶/K, as it did when hcp Zr was treated as orthorhombic. It leaves out electrons, spins, defects, melting and other changes of phase, and any anharmonicity beyond the modes' shift with strain."]}}, "run_times": {"this_calculation": ["The learned potential PET-OMat, relaxation (9 atoms): 15 s on 4 vCPUs (Intel Xeon).", "The learned potential PET-OMat, relaxation, and quasi-harmonic phonons in supercells (9-atom unit cell): 2.2 min on 4 vCPUs (Intel Xeon).", "Together these used 9.9 vCPU-minutes."]}}